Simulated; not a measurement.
{"formula": "CsSnMoF6", "space_group": "Imma", "property": "refractive index and optical absorption", "method": {"name": "r²SCAN+U by independent particles, moved to HSE06's gap, without excitons, local fields, phonons or spin–orbit coupling", "program": "dft", "known_error": "We have no test on magnets, and in our tests on 54 other crystals with direct gaps over 1.2 eV, it missed the refractive index measured below the gap by 3% on average."}, "notes": ["In a magnet one shift for all transitions is crude, and those within an ion's own shell, which colour many such crystals, are missing.", "Spin–orbit coupling, which is left out, may change the gap and this spectrum.", "The onsets share the error of HSE06's gap. In our one test on a magnet of a 4d or 5d metal HSE06's gap was about 2 eV wider than the measured one, and in 44 magnetic insulators of 3d metals it missed by 0.7 eV on average.", "The remaining notes are on the crystal's structure and ground state.", "The gap in r²SCAN+U may be too narrow, but a U on Mo or W can also open a gap in a crystal that is really a metal.", "r²SCAN+U can choose the wrong magnetic order, or give one to a crystal that really has none."], "caution": "The crystal's structure or ground state is in some doubt; see the notes after the results.", "values": {"refractive_index_at_long_wavelengths": 1.68, "electronic_permittivity": 2.83, "refractive_index_at_589_nm": 1.72, "refractive_index_at_589_nm_by_polarisation": {"along a": 1.74, "along b": 1.7, "along c": 1.73}, "birefringence_at_long_wavelengths": 0.036, "birefringence_at_589_nm": 0.046, "abbe_number": 22, "onset_of_direct_absorption_at_1_per_μm_eV": 3.94, "onset_above_band_gap_eV": 0.55, "onset_of_direct_absorption_at_10_per_μm_eV": 4.46, "direct_absorption_at_589_nm_per_μm": 0, "efficiency_of_an_ideal_solar_cell_0.5_μm_thick_by_direct_absorption_percent": 0.3}, "structure": {"cell": {"a": 8.08, "b": 7.815, "c": 10.868}, "sites": [["Cs", "4e", 0, 0.25, 0.6508], ["Sn", "4c", 0.25, 0.25, 0.25], ["Mo", "4a", 0, 0, 0], ["F", "4e", 0, 0.25, 0.3553], ["F", "4e", 0, 0.25, 1.0614], ["F", "16j", 0.1787, -0.0211, 0.1333]], "relaxed_in": "r²SCAN+U (U = 2.7 eV on Mo)", "starting_structure": "a calculated one from the Alexandria database"}, "ground_state": {"method": "r²SCAN+U", "program": "dft", "energy_above_hull_meV_per_atom": 58, "magnetic_order": "antiferromagnetic"}, "notes_on_the_results": {"notes": ["Every transition is moved up by 0.14 eV, which makes the least direct gap 3.40 eV, as in HSE06. That is also its band gap, to within 0.02 eV.", "The transition across r²SCAN+U's least direct gap is forbidden or nearly so: its Kane energy 2|p|²/m is under 0.01 eV. The first transition at that point whose mean Kane energy is 1 eV or more lies 1.19 eV higher.", "Direct absorption that is under 1 per μm, but can still matter in a thick piece, begins at the least direct gap of 3.40 eV.", "Some polarisation reaches 1 per μm at 3.88 eV, and at 4.23 eV all of them do, a spread of 0.35 eV. By axis, it is first reached at 3.88 eV along a, 4.23 eV along b and 3.88 eV along c.", "Up to 10 eV, the mean ε₂, smoothed by 0.1 eV, has peaks of 2.1 at 4.8 eV and 3.3 at 8.7 eV.", "The remaining notes are on the crystal's structure and ground state.", "The crystal's relaxation moved far from the starting structure."]}, "run_times": {"this_property": ["HSE06 single point with band energies (36 atoms, 8 k-points, bands at 4 k-points, spin-polarised): 79 s on 16 vCPUs (Intel Xeon).", "PBEsol+U single point (36 atoms, 4 k-points, spin-polarised): 21 s on 4 vCPUs (Intel Xeon).", "HSE06 single point (36 atoms, 8 k-points, spin-polarised): 35 s on 16 vCPUs (Intel Xeon).", "r²SCAN+U single point with independent-particle optics (36 atoms, 64 k-points, 311 bands, k·p interpolation between the k-points, spin-polarised): 2.7 min on 16 vCPUs (Intel Xeon).", "r²SCAN+U single point with independent-particle optics (36 atoms, 64 k-points, 1 k-point for the optics, 84 empty bands, spin-polarised): 86 s on 16 vCPUs (Intel Xeon).", "Together these used 98 vCPU-minutes."]}}